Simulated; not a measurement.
{"film": "borophosphosilicate glass with three B and two P to 14 Si", "guest": "K", "method": "Plane-wave PAW DFT in our DFT code, at Γ, in fixed periodic cells with one added atom of the guest. Many starts were proposed by a learned potential, and r²SCAN found every structure here, with a cutoff of 330 eV, coarse grids and a held total spin. Energies are single points at those structures, with a free spin and the program's search for lower electronic states, in r²SCAN, r²SCAN+rVV10 and PBEsol at 570 eV, and in HSE06 and DD-PBE0 at 510 eV. (The cutoffs are smooth, and the program's warnings quote their upper ends, 10% higher.) Another method may prefer another site, spin or path than r²SCAN's. DD-PBE0 is PBE0 with 1/ε∞ of exact exchange, here 0.46. A full shell with a wide gap was tested for a magnetic state only in r²SCAN. There is no spin–orbit coupling, and no thermal or zero-point term. A cell's highest filled and lowest empty Kohn–Sham levels are given where they lie at the guest, shifted for its images, which can put them outside the gap.", "cells": "The film is modelled by 5 periodic cells, with no surface, which were chosen from 12 for a low energy and a wide gap. Each was built from chosen groups, with no dangling bond, by Wooten, Winer and Weaire's bond switching on our own rough springs, at a chosen 2.18 g/cm³, so its chemistry is assumed, and a deposited film has more defects. The learned potential PET-MAD-S 1.6 then relaxed each, with or without a brief anneal, and kept whichever of 40 or more local disturbances lowered it, and r²SCAN+rVV10 relaxed it to zero stress. This record uses 2 of them.", "check_against_measurements": "We found no measured energy of solution or charge level to check these against. Ten ions' bonds in silica, two silicate glasses and As₂Se₃ were a mean of 3.7% from those in X-ray absorption, and mostly too long, which missed our mark of 3%. The measured ions have compensating charges nearby, which these lack, and six are in a glass of another composition.", "known_errors": "Cells scatter by a median 0.14 eV, and in 10 trials another seed's first search moved the stablest energy by a mean of 0.15 eV (each about 6% of a typical one), and at worst by 0.65 eV. In cells four times as large, 9 energies at charge +1 moved by a mean of 0.02 eV (about 1%), 16 at +2 by 0.10 eV (2%), and 10 at higher charges by 0.25 eV (5%), and at worst by 0.53 eV. About a tenth of charged sites have a potential that is centred away from the guest, and can be further off. VASP's r²SCAN, at the same structures, differed from 21 energies of solution by a mean of 0.04 eV (1.5%). A search twice as hard found a site over 0.1 eV lower for 16 of 81 charges, and ended that much higher for 3. Real films have rarer and deeper sites, and other defects, than a few small cells do, and their density may differ.", "film_alone": {"atoms_in_a_cell": {"Si": 28, "B": 6, "P": 4, "O": 75}, "density_g_per_cm3": 2.26, "r²SCAN_permittivity_at_Γ_as_a_median_of_three_cells": {"static": 3.95, "optical": 2.19}, "gap_at_Γ_eV": {"r²SCAN": 5.89, "r²SCAN+rVV10": 5.76, "PBEsol": 5.25, "HSE06": 7.01, "DD-PBE0": 9.91}}, "definitions": "An energy of solution is that of moving one atom from its own crystal (bcc K, relaxed in each semilocal method on a dense mesh), or from the vacuum, to the lowest site found in a cell. Any electrons go to or from the middle of that method's gap. A real contact sets another Fermi level, and each eV higher adds the charge × 1 eV, so a negative energy needn't mean that the metal dissolves. A charge is the whole cell's, and needn't be the guest's oxidation state. Its images are corrected by Kumagai and Oba's scheme. Charges from 0 to +1 were tried. A learned potential relaxed over 100 starts in a cell, in its voids and its bonds, and at each charge r²SCAN relaxed the lowest few and some others. The guest replaces no atom, so a slow reaction with the film could end lower. A charge has values only if r²SCAN leaves no loose electron, hole or spin in the film in at least half of the cells, though the film's own bonds may take up or give a pair of electrons. A level under 0 or over the gap lies in a band. Two of the film's atoms count as bonded up to 0.33 Å over their covalent radii's sum, unless both are Si, Ge, B or P and they share two or more N, O or C neighbours. A bond is listed as broken or made only if their distance also changes by over 0.5 Å, and a metal's contacts with metals, Si or Ge aren't listed.", "stablest_charge_at_mid-gap": {"r²SCAN": "+1", "r²SCAN+rVV10": "+1", "PBEsol": "+1", "HSE06": "+1", "DD-PBE0": "+1"}, "its_mean_energy_of_solution_eV": {"from_its_crystal": {"r²SCAN": -2.7, "r²SCAN+rVV10": -2.91, "PBEsol": -2.48}, "from_the_free_atom": {"r²SCAN": -3.54, "r²SCAN+rVV10": -3.82, "PBEsol": -3.41, "HSE06": -3.59, "DD-PBE0": -4.06}}, "references'_moments_μB": {"the_free_atom": 1.0}, "methods_agree_on": {"the_sign_from_its_crystal": true, "the_sign_from_the_free_atom": true}, "by_charge": {"+1": {"mean_from_its_crystal_eV": {"r²SCAN": -2.7, "r²SCAN+rVV10": -2.91, "PBEsol": -2.48}, "mean_from_the_free_atom_eV": {"r²SCAN": -3.54, "r²SCAN+rVV10": -3.82, "PBEsol": -3.41, "HSE06": -3.59, "DD-PBE0": -4.06}, "r²SCAN_lowest_sites": {"cell 1": {"from_its_crystal_eV": -2.79, "charge_correction_in_that_eV": 0.46, "film's_bonds_changed": "none", "neighbours_Å": "O 2.47, O 2.60, O 2.79, O 2.80, O 2.85, O 3.28", "guest's_Bader_charge_e": 0.91, "cell's_moment_μB": 0, "atoms_within_3.6_Å_of_the_guest_xyz": "O 1.22 -2.14 0.23; O 0.19 1.00 -2.39; O -1.11 -1.84 -1.77; O -1.09 2.28 1.21; O 1.28 1.74 1.86; O -2.08 -2.46 0.61; Si 0.36 2.98 1.43; Si -1.62 -3.07 -0.81"}, "cell 2": {"from_its_crystal_eV": -2.61, "charge_correction_in_that_eV": 0.46, "film's_bonds_changed": "none", "neighbours_Å": "O 2.60, O 2.63, O 2.71, O 2.83, O 2.90, O 3.00", "guest's_Bader_charge_e": 0.91, "cell's_moment_μB": 0, "atoms_within_3.6_Å_of_the_guest_xyz": "O -1.14 -0.92 -2.16; O -0.70 2.35 -0.96; O 0.07 -1.25 2.40; O -2.70 -0.67 0.54; O 0.91 1.21 -2.48; O -1.14 1.03 2.57; P 0.03 2.50 -2.22; O -1.57 -3.00 0.25; Si -1.03 -0.43 3.26"}}}}, "charges_with_no_value": {"0": "In r²SCAN an electron lies in the film, away from the guest, in most or all of the cells."}, "run_times": ["the guest's starting places, by geometry alone, 2 runs: 9 s each on 4 vCPUs (AMD EPYC).", "relaxations with a learned potential, and not DFT, 8 runs (114 atoms): 4 to 35 s each on one shared H100.", "relaxations at each charge, in r²SCAN at the searches' cutoff, in our DFT code, 2 runs (114 atoms): 552 to 1,412 s each on 8 vCPUs (AMD EPYC, Intel Xeon).", "single points in r²SCAN, then r²SCAN+rVV10, then PBEsol, with the search for lower states, in our DFT code, 4 runs (113 to 114 atoms): 56 to 88 s each on 8 vCPUs (AMD EPYC, Intel Xeon).", "single points in HSE06, then DD-PBE0, with the search for lower states, in our DFT code, 2 runs (113 atoms): 15 to 17 s each on one H200.", "single points in HSE06, then DD-PBE0, with the search for lower states, in our DFT code (114 atoms): 16 s on one H100.", "relaxations of the film with the guest taken out, in r²SCAN at the searches' cutoff, in our DFT code, 2 runs (113 atoms): 64 to 323 s each on 4 vCPUs (AMD EPYC, Intel Xeon).", "single points in HSE06, then DD-PBE0, with the search for lower states, in our DFT code (114 atoms): 154 s on 16 vCPUs (AMD EPYC).", "single points in r²SCAN, with the search for lower states, in our DFT code (113 atoms): 72 s on 8 vCPUs (Intel Xeon).", "the free atom in r²SCAN, in our DFT code (1 atoms): 40 s on 8 vCPUs (AMD EPYC).", "the free atom in r²SCAN+rVV10, in our DFT code (1 atoms): 37 s on 8 vCPUs (AMD EPYC).", "the free atom in PBEsol, in our DFT code (1 atoms): 19 s on 8 vCPUs (AMD EPYC).", "the free atom in HSE06, in our DFT code (1 atoms): 25 s on 8 vCPUs (AMD EPYC).", "the free atom in DD-PBE0, in our DFT code (1 atoms): 70 s on 8 vCPUs (Intel Xeon).", "the guest's own crystal, relaxed in r²SCAN, in our DFT code (1 atoms): 12 s on 8 vCPUs (AMD EPYC).", "the guest's own crystal, relaxed in r²SCAN+rVV10, in our DFT code (1 atoms): 15 s on 8 vCPUs (AMD EPYC).", "the guest's own crystal, relaxed in PBEsol, in our DFT code (1 atoms): 11 s on 8 vCPUs (AMD EPYC)."]}